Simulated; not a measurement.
{"formula": "C5H8N4OS", "space_group": "P2_1/c", "property": "band gap", "method": {"name": "HSE06, without phonons or spin–orbit coupling, but for the values that name the coupling", "program": "dft", "known_error": "In our tests on crystals of molecules or rare-gas atoms, HSE06's gap was 2 to 4.6 eV narrower than our G₀W₀'s and 3.8 narrower than one measured band gap, though 0.3 above one edge of absorption."}, "notes": ["HSE06's band edges were sought on its k-mesh, at points where the ground state's bands lie at or near their edges, and where its own levels pointed to a narrower gap. So a place that symmetry doesn't fix is usually taken from those bands, and is only rough.", "Coordinates of k are in the reciprocal axes of the conventional cell."], "structure": {"cell": {"a": 4.956, "b": 18.639, "c": 7.928, "beta": 90.74}, "sites": [["C", "4e", 0.084, 0.1629, 0.3755], ["C", "4e", 0.0536, 0.6265, 0.4108], ["C", "4e", 0.0962, 0.6806, 0.2715], ["C", "4e", 0.2403, 0.0868, 0.5689], ["C", "4e", 0.2652, 0.2079, 0.4501], ["H", "4e", 0.0468, 0.7339, 0.3201], ["H", "4e", 0.0951, 0.5562, 0.673], ["H", "4e", 0.1679, 0.5183, 0.1237], ["H", "4e", 0.2305, 0.4947, 0.555], ["H", "4e", 0.3077, 0.2368, 0.9204], ["H", "4e", 0.308, 0.6807, 0.2336], ["H", "4e", 0.4226, 0.0257, 0.7476], ["H", "4e", 0.4653, 0.6102, 0.4398], ["O", "4e", 0.1737, 0.1121, 0.0346], ["N", "4e", 0.0702, 0.0948, 0.4416], ["N", "4e", 0.2649, 0.0276, 0.6636], ["N", "4e", 0.2633, 0.5447, 0.6048], ["N", "4e", 0.2753, 0.5943, 0.4711], ["S", "4e", 0.4306, 0.164, 0.614]], "relaxed_in": "r²SCAN+rVV10", "starting_structure": "a measured one from the Crystallography Open Database"}, "values": {"band_gap_eV": 4.46, "gap_type": "direct", "valence_top_at": "near k = (0.46, 0, −0.21)", "conduction_bottom_at": "near k = (0.46, 0, −0.21)", "least_direct_gap_eV": 4.46, "band_gap_with_spin_orbit_eV": 4.46}, "ground_state": {"method": "r²SCAN+rVV10", "program": "dft", "energy_above_hull_meV_per_atom": 186, "band_gap_eV": 3.64, "magnetic_order": "none"}, "notes_on_the_results": {"notes": ["The valence bands are as high at the zone-boundary point k = (0.5, 0, 0), to within 0.01 eV.", "Spin–orbit coupling doesn't change the gap in r²SCAN on this structure, and so is taken not to change HSE06's.", "The remaining notes are on the crystal's structure and ground state.", "Its volume ends 6% smaller than in the measured structure from which it began. The calculation leaves out thermal and zero-point expansion."]}, "run_times": {"this_property": ["HSE06 single point with band energies (76 atoms, 8 k-points, bands at 6 k-points): 25 s on 32 vCPUs (Intel Xeon).", "r²SCAN single point, 2 runs (76 atoms): 17 s (18 k-points) and 36 s (64 k-points) on 16 vCPUs (Intel Xeon).", "r²SCAN single point with band energies, 3 runs (76 atoms, 18 k-points): from 16 s (bands at 27 k-points) to 28 s (bands at 52 k-points) on 16 vCPUs, summing to 69 s.", "r²SCAN+SOC single point with band energies (76 atoms, 18 k-points, with a search for the band edges over many further k-points): 42 s on 16 vCPUs (AMD EPYC).", "Together these used 57 vCPU-minutes.", "Of these, the runs added for a study of the band edges with spin–orbit coupling (methods run: r²SCAN, r²SCAN+SOC) used 44 vCPU-minutes.", "A calculation may also rest on runs that weren't added for it."]}}